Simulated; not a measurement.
{"formula": "La2PdPt", "space_group": "Amm2", "property": "relaxed structure and formation energy", "method": {"name": "r²SCAN", "program": "our DFT code", "known_error": "On alloys and other crystals with few anions or none in our tests, it missed measured formation enthalpies by 0.05 eV per atom and volumes by 1.5% on average. Its competing phases and elements may have used one too. Put on one zero, their energies agreed within 0.13 meV per atom in nine of ten, but about one magnetic run in fifty ended in another state."}, "notes": ["A learned potential took the relaxation's first steps, and DFT finished it. No distortion of lower symmetry was looked for, except any that an order of spins or orbitals brings, so the crystal may be unstable against one.", "The values with spin–orbit coupling rest on a further run, with no atom moved. All the others leave it out. In our tests on six compounds, our DFT code and VASP differed by 0.01 eV per atom on average in the coupling's effect on the formation energy.", "The hull is built from a list of measured and predicted phases of these elements, in the same method. Most of those were relaxed by a learned potential and then loosely by DFT, which in a few left the potential's cell as it was.", "In our tests the cohesive energies of 22 transition metals missed by 0.4 eV per atom on average, and a compound carries its elements' errors in proportion.", "The states at the Fermi level are averaged over about 0.1 eV.", "A label such as La1 counts that element's sites, in the structure's order.", "The formation energy is relative to double hcp La, fcc Pd (ferromagnetic in r²SCAN, unlike the real metal; the moments lower that metal by about 10 meV per Pd atom) and fcc Pt."], "values": {"formation_energy_eV_per_atom": -1.066, "energy_above_hull_meV_per_atom": 0, "cohesive_energy_eV_per_atom": 5.48, "band_gap_eV": 0.0, "states_at_fermi_level_per_eV_per_atom": 0.73, "unenhanced_sommerfeld_coefficient_mJ_per_K2_per_mol_of_atoms": 1.72, "density_g_per_cm3": 9.46, "volume_Å3_per_atom": 25.42, "magnetic_order": "none", "formation_energy_with_spin_orbit_eV_per_atom": -1.048, "band_gap_with_spin_orbit_eV": 0.0, "states_at_fermi_level_with_spin_orbit_per_eV_per_atom": 0.72, "dimensions_of_bonding": 3, "is_polar": true, "nearest_neighbours_Å": {"Pd–Pt": 3.04, "La–Pt": 3.06, "La–Pd": 3.07}, "neighbours": {"La1": "3 Pd (1 at 3.07 and 2 at 3.18 Å), 4 Pt at 3.08 Å and 8 La (2 at 3.78, 4 at 3.97 and 2 at 3.98 Å)", "La2": "3 Pt (1 at 3.06 and 2 at 3.20 Å), 4 Pd at 3.08 Å and 8 La (2 at 3.78, 4 at 3.97 and 2 at 3.98 Å)", "Pd": "2 Pt at 3.04 Å and 7 La (1 at 3.07, 4 at 3.08 and 2 at 3.18 Å)", "Pt": "2 Pd at 3.04 Å and 7 La (1 at 3.06, 4 at 3.08 and 2 at 3.20 Å)"}, "shortest_distances_of_other_pairs_Å": {"Pd–Pd": 3.98, "Pt–Pt": 3.98}, "lowest_mixture_of_other_formulas": [{"formula": "La4PdPt3", "space_group": "Pmm2", "share_of_atoms": 0.5, "formation_energy_eV_per_atom": -1.17, "structure_is_from": "Alexandria"}, {"formula": "La4Pd3Pt", "space_group": "Pmm2", "share_of_atoms": 0.5, "formation_energy_eV_per_atom": -0.955, "structure_is_from": "Alexandria"}], "energy_above_that_mixture_meV_per_atom": -3}, "structure": {"cell": {"a": 4.595, "b": 3.984, "c": 11.11}, "sites": [["La", "2a", 0, 0, 0], ["La", "2b", 0.5, 0, 0.2697], ["Pd", "2a", 0, 0, 0.7237], ["Pt", "2b", 0.5, 0, 0.5447]], "relaxed_in": "r²SCAN", "before_relaxation": {"source": "a calculated one from the Open Quantum Materials Database", "space_group": "Amm2", "cell": {"a": 4.639, "b": 3.972, "c": 11.067}, "sites": [["La", "2a", 0, 0, 0], ["La", "2b", 0.5, 0, 0.2698], ["Pd", "2a", 0, 0, 0.7242], ["Pt", "2b", 0.5, 0, 0.5449]]}}, "notes_on_the_results": {"notes": ["Another structure of this formula, one from Alexandria in space group P2_1/m, lies 2 meV per atom below the crystal, which counts as a tie, and has nearly the same volume.", "No lower state came from starting with parallel or opposed spins."]}, "run_times": {"relaxation_and_ground_state": ["The learned potential PET-MAD, first guess at the structure, which DFT may not use (4 atoms): 12 s on 4 vCPUs (Intel Xeon).", "Our DFT code, r²SCAN single point, 9 runs: from 11 s (4 atoms, 320 k-points, light settings) to 37 s (8 atoms, 160 k-points, spin-polarised, light settings) on 4 vCPUs (AMD EPYC), summing to 3.0 min.", "Our DFT code, r²SCAN single point, 2 runs (8 atoms, 192 k-points, spin-polarised, light settings): 15 to 19 s each on 16 vCPUs (AMD EPYC).", "Our DFT code, r²SCAN relaxation (4 atoms, 420 k-points, 5 steps): 26 s on 4 vCPUs (AMD EPYC).", "Our DFT code, r²SCAN relaxation (4 atoms, 2,112 k-points, 5 steps): 27 s on 16 vCPUs (AMD EPYC).", "Our DFT code, r²SCAN single point with band energies (4 atoms, 480 k-points, bands at 351 k-points): 24 s on 4 vCPUs (AMD EPYC).", "Our DFT code, r²SCAN single point with density of states (4 atoms, 1,755 k-points): 16 s on 16 vCPUs (AMD EPYC).", "Our DFT code, r²SCAN+SOC single point with density of states (4 atoms, 1,755 k-points): 49 s on 16 vCPUs (AMD EPYC).", "Together these used 50 vCPU-minutes."]}}